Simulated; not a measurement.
{"formula": "ErAgW2O8", "space_group": "C2/m", "property": "orbital make-up of the electronic states", "method": {"name": "r²SCAN, with Löwdin's projections of the states", "program": "our DFT code", "known_error": "In our tests on 61 crystals, our DFT code and VASP agreed within 0.05 eV on a centre and 1 point on a share nine times in ten, but another choice of orbitals often changes a share by 10 to 60% of itself, and typically moves a centre by 0.1 eV, or by 0.3 for an early metal's d and 0.7 for a metal's p."}, "notes": ["Our DFT code projects the states on free atoms' orbitals, made orthogonal by Löwdin's method, and our own script averages over energy, so counts and shares are approximate.", "A shell's centre is the mean energy of the middle 80% of its filled states, over all its element's atoms, and its marks are the means around their 10% and 90% points. Its count includes its share of the bonds, so a formally empty shell has one too.", "What a shell has below the lowest energy that is counted, as in the 2s bands of N, O and F, is left out, so its count can be short.", "Energies are from the valence-band top, and states are counted down to −12 eV. A shell may have gaps between its marks, so its centre is a mean and needn't be a level. Weight in a distant band can pull a mark far out, and the centre too.", "The shares of the highest filled and the lowest empty state are means over any states that are degenerate with them. Those within 0.3 eV can differ, since a flatter band nearby can outweigh that state.", "The rest of the states lies in shells that aren't named, such as most elements' outer s, or in no orbital, as between the atoms. Most metals' empty p shells aren't projected on, so their neighbours' counts and shares take in part of that weight.", "The d shell of Er is wide enough to take in part of the neighbours' states, so its weight in the filled states can be too high.", "These states are calculated without spin–orbit coupling, which would split W 5d.", "The remaining notes are on the crystal's structure and ground state.", "Er is calculated as trivalent, with its 4f electrons held in the core, so their moment and levels are left out. Its PAW file is pslibrary's, regenerated with an added f projector that was set by agreement with VASP.", "r²SCAN puts Cu's and Ag's filled d levels too high, so such a compound's gap is typically 0.8 to 1.5 eV too narrow, and can close.", "With spin–orbit coupling a gap in r²SCAN is usually too narrow, so it needn't be nearer the real one than the gap without.", "The ground state's values with spin–orbit coupling are our DFT code's without it, plus the changes that VASP finds in r²SCAN, since our DFT code can't add it with our PAW files that hold 4f electrons in the core."], "caution": "The crystal's structure or ground state is in some doubt; see the notes after the results.", "structure": {"cell": {"a": 9.808, "b": 10.652, "c": 7.18, "beta": 126.99}, "sites": [["Ag", "4i", 0.1818, 0, 0.5169], ["Er", "4g", 0, 0.193, 0], ["W", "4h", 0, 0.3325, 0.5], ["W", "4i", 0.2938, 0, 0.0305], ["O", "4i", 0.0591, 0, 0.8686], ["O", "4i", 0.4774, 0, 0.6617], ["O", "8j", 0.0477, 0.2324, 0.3495], ["O", "8j", 0.1697, 0.3691, 0.088], ["O", "8j", 0.2266, 0.3747, 0.7537]], "relaxed_in": "r²SCAN", "starting_structure": "a measured one from the Crystallography Open Database"}, "values": {"filled_shells": {"Ag 4d": {"electrons_per_atom": 9.9, "centre_eV": -1.11, "lower_mark_eV": -2.8, "upper_mark_eV": -0.3}, "Er 5d": {"electrons_per_atom": 1.1, "centre_eV": -3.8, "lower_mark_eV": -5.7, "upper_mark_eV": -1.6}, "W 5d": {"electrons_per_atom": 3.1, "centre_eV": -4.65, "lower_mark_eV": -5.9, "upper_mark_eV": -2.6}, "O 2p": {"electrons_per_atom": 4.8, "centre_eV": -2.97, "lower_mark_eV": -5.4, "upper_mark_eV": -1.0}}, "shares_within_0.3_eV_of_the_valence_band_top_percent": {"Ag 4d": 55, "O 2p": 40, "W 5d": 2, "the rest": 3}, "shares_within_0.3_eV_of_the_conduction_band_bottom_percent": {"W 5d": 58, "O 2p": 24, "Er 5d": 5, "the rest": 13}, "shares_of_the_highest_filled_state_percent": {"Ag 4d": 48, "O 2p": 48, "the rest": 3}, "shares_of_the_lowest_empty_state_percent": {"W 5d": 52, "O 2p": 24, "Er 5d": 11, "Ag 4d": 1, "the rest": 12}}, "ground_state": {"method": "r²SCAN", "program": "our DFT code", "energy_above_hull_meV_per_atom": 0, "magnetic_order_without_4f_moments": "none"}, "notes_on_the_results": {"notes": ["The remaining notes are on the crystal's structure and ground state.", "The ground state's band edges weren't searched for again with spin–orbit coupling, so its gap with that may be too wide."]}, "run_times": {"this_property": ["Our DFT code, r²SCAN single point with density of states (24 atoms, 80 k-points, 810-point k-mesh for the density of states): 62 s on 16 vCPUs (AMD EPYC)."]}}